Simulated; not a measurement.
{"formula": "La2O3", "space_group": "P-3m1", "property": "point defect", "of": {"defect": "interstitial As"}, "method": {"name": "DD-RSH-CAM supercell at one k-point, with the atoms relaxed from where r²SCAN left them after a search in PBEsol, and corrected for its size, with r²SCAN's changes of energy in a larger supercell of 120 atoms", "program": "VASP 6.6.1, with our DFT code for the band gap and the permittivities, and pydefect 0.10.1 for the correction", "known_error": "This sort of defect wasn't checked systematically, but donors' levels deeper than 0.1 eV were 0.4 eV from measured ones on average, and anion vacancies' 0.2 eV; those tests had no larger supercell and no relaxation in the hybrid. This method failed a later check on impurities of many sorts, though it would have passed without the cases in Ge. It missed 6 of 24 measured levels, and we allowed at most a fifth. With each missed one put at a band edge, it was off by 19% of the gap on average, and a guess of mid-gap by 28%. That leaves out 82 more, which it hadn't settled or hadn't been run for. Of the 17 in hosts other than Ge it missed 3, and was off by 14%, against that guess's 25%."}, "notes": ["Charges from +5 to −3 were calculated, in a supercell of 60 atoms whose images lie 10.0 Å apart. There, at one mean-value k-point, away from Γ, VASP relaxed 35 defect structures with PBEsol, and then, with r²SCAN, the best at each charge that the defect held. A relaxation stops, often at its first step in the second functional, once it is predicted to gain under 4 meV more in the first or 8 meV in the second, and that gain is counted. One that runs out of steps may have up to 50 meV left. The size correction (after Kumagai and Oba) uses a static permittivity of 26 to 27 by axis.", "Only its likeliest places were calculated, so a lower one may have been missed. Only the nearest neighbours are listed, so longer bonds may be left out.", "In our tests on nine oxides of Zn, Cd or main-group metals, DD-RSH-CAM's gap was always wider than the measured one, by 0.7 eV on average. So this gap may be too wide, and levels may lie nearer one edge or both than is given.", "The remaining notes are on the crystal's structure and ground state.", "The gap in r²SCAN is typically 20 to 30% too narrow, by our tests."], "caution": "Some of these results are doubtful; see the notes after them.", "values": {"host_band_gap_eV": 6.29, "stable_charges": [5, 3, -1, -3], "transition_levels": [{"charges": "+5/+3", "above_valence_band_eV": 2.1, "below_conduction_band_eV": 4.2}, {"charges": "+3/-1", "above_valence_band_eV": 3.65, "below_conduction_band_eV": 2.64}, {"charges": "-1/-3", "above_valence_band_eV": 4.25, "below_conduction_band_eV": 2.04}]}, "structure": {"cell": {"a": 3.935, "c": 6.126}, "sites": [["La", "2d", "1/3", "2/3", 0.2461], ["O", "1a", 0, 0, 0], ["O", "2d", "1/3", "2/3", 0.6461]], "relaxed_in": "r²SCAN", "starting_structure": "a calculated one from the Materials Project"}, "ground_state": {"method": "r²SCAN", "program": "our DFT code", "energy_above_hull_meV_per_atom": 0, "magnetic_order": "none"}, "notes_on_the_results": {"notes": ["VASP then relaxed the perfect cell and nine of the defect's structures in DD-RSH-CAM, on the same lattice. The perfect cell's atoms moved by up to 0.01 Å, which gained 0.04 eV, and the defect's structures were given the same moves beforehand. The valence-band top is the perfect cell's highest level, moved by r²SCAN's step from its k-point to the true top. The gap of 6.29 eV is DD-RSH-CAM's by our DFT code on r²SCAN's structure, less the 0.03 eV by which relaxing narrowed it at the cell's k-point. DD-RSH-CAM's share of exact exchange falls from 100% at short range to 22% at long range, which is the inverse of the crystal's electronic permittivity, and is half way between at 0.3 Å.", "With r²SCAN, VASP also relaxed the states that are stable or nearly so in a larger supercell, of 120 atoms whose images lie 13.6 Å apart, and corrected them likewise. That changed their energies by −0.11 eV at +5, −0.02 eV at +4, −0.04 eV at +3, −0.13 eV at +2, −0.08 eV at +1, −0.07 eV at 0, −0.11 eV at −1, −0.15 eV at −2 and −0.36 eV at −3. DD-RSH-CAM wasn't run in that cell, and its energies at those charges are given the same changes. A still larger cell might move a level by up to as much again, either way.", "As the Fermi level rises through the gap, the defect's charge goes from +5 to +3, then −1, then −3. (+5/+3) lies 2.10 eV above the valence-band top and 4.20 eV below the conduction-band bottom. It takes more than one electron at once (negative U), and there the charge +4 lies 0.58 eV higher. (+3/−1) lies 3.65 eV above the valence-band top and 2.64 eV below the conduction-band bottom. It takes more than one electron at once (negative U), and there the charge +2 lies 0.64 eV higher, +1 lies 0.28 eV higher and 0 lies 0.62 eV higher. (−1/−3) lies 4.25 eV above the valence-band top and 2.04 eV below the conduction-band bottom. It takes more than one electron at once (negative U), and there the charge −2 lies 0.76 eV higher.", "Counting from the valence-band top, the study from r²SCAN's energies, in HSE06's gap of 5.3 eV, has (+5/+3) at 1.10 eV; (+3/−1) at 2.92 eV; (−1/−3) at 3.69 eV. That puts (+5/+3) 4.19 eV, (+3/−1) 2.37 eV and (−1/−3) 1.60 eV below HSE06's conduction-band bottom.", "At a charge of −3, it has 6 La at 2.76 to 3.19 Å and 6 O at 3.02 to 3.23 Å, and 3 O atoms have moved 1.2 to 1.5 Å off their sites. At a charge of −1, it has 1 O at 1.81 Å, and one O atom has moved 1.7 Å away from it. At a charge of +3, it has 3 O at 1.76 Å, and one La atom has moved 0.9 Å away from it. At a charge of +5, it has 6 O at 1.85 Å, and 6 O atoms have moved 0.7 Å towards it.", "At a charge of +1 it can rearrange, but the best such structure that was found misses being stable by 0.28 eV where it comes nearest: it has 2 O at 1.82 Å.", "The defect's own relaxation in DD-RSH-CAM gained 0.15 eV at +5, 0.37 eV at +4, 0.08 eV at +3, 0.06 eV at +2, 0.06 eV at +1, 0.06 eV at 0, 0.05 eV at −1, 0.06 eV at −2 and 0.10 eV at −3.", "At a charge of +5 and +3 at least one starting structure didn't settle, or rearranged the whole cell, and is left out. Much of the conduction-band bottom lies on La, whose 4f levels r²SCAN misplaces, so the defect's levels are less sure than usual. At a charge of +5 the correction for the cell's size is 2.4 eV. It takes the charge as a point, and hasn't been tested here at so high a charge, so what rests on that state is less sure than usual.", "The functionals r²SCAN, HSE06 and DD-RSH-CAM agree that this defect can turn positive (a donor level) or negative (an acceptor level), and that it is stable at a charge of +5, +3, −1 and −3. A level counts here however deep it is, and needn't dope the crystal. Further charges may be stable in r²SCAN. Of the levels that can be compared, (+5/+3) differs most: r²SCAN, HSE06 and DD-RSH-CAM put it 21%, 23% and 33% of the way up their gaps, and differ by 12% of the gap. These results aren't independent: each hybrid starts from r²SCAN's structures and spins and tries no other charge, and r²SCAN takes HSE06's band edges."]}, "run_times": {"this_property": ["Our DFT code, r²SCAN DFPT permittivity and Born charges with their ground state (5 atoms, 144 k-points, further k-points of its own for the field's response): 5 s on 16 vCPUs (Intel Xeon).", "Our DFT code, RPA@r²SCAN dielectric matrix at one q-point with its ground state (5 atoms, 9 k-points, 738 empty bands, 150 eV screening cutoff): 7 s on 4 vCPUs (AMD EPYC).", "Our DFT code, DD-RSH-CAM single point (5 atoms, 75 k-points): 6 s on 16 vCPUs (AMD EPYC).", "Our DFT code, DD-RSH-CAM's screened stand-in single point with band energies (5 atoms, 75 k-points, bands at 7 k-points): 91 s on 16 vCPUs (AMD EPYC).", "Our DFT code, r²SCAN single point (5 atoms, 144 k-points): 5 s on 4 vCPUs (AMD EPYC).", "Our DFT code, HSE06 single point with band energies (5 atoms, 75 k-points, bands at 7 k-points): 27 s on 16 vCPUs (AMD EPYC).", "Our DFT code, r²SCAN single point with band energies (5 atoms, 288 k-points, bands at 4 k-points): 5 s on 4 vCPUs (AMD EPYC).", "Our DFT code, r²SCAN DFPT Γ-point phonons, permittivity and Born charges with their ground state (5 atoms, 144 k-points, further k-points of its own for the field's response): 17 s on 4 vCPUs (AMD EPYC).", "pydefect, finite-size charge corrections, 57 runs: 1 to 3 s each on 4 vCPUs, summing to 1.9 min.", "Its runs, timed or not, include those on the perfect crystal, and the semilocal search for the defect's structures."]}}